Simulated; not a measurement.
{"formula": "BaZn2Si2O7", "space_group": "Cmcm", "property": "Pockels effect", "method": {"name": "the symmetry of the structure as r²SCAN relaxed it, within 0.03 Å", "program": "dft", "known_error": "It is exact for that structure, but the relaxation can lose a weak distortion, and can't find one that the starting structure's symmetry forbids."}, "notes": ["The remaining notes are on the crystal's structure and ground state.", "The gap in r²SCAN is typically 20 to 30% too narrow, by our tests."], "values": {"largest_r_pm_per_V": 0.0, "largest_n3r_pm_per_V": 0.0, "largest_n3r_over_the_permittivity_along_the_field_pm_per_V": 0.0}, "structure": {"cell": {"a": 12.96, "b": 7.838, "c": 6.625}, "sites": [["Ba", "4c", 0, 0.2335, 0.25], ["Zn", "8e", 0.2747, 0, 0], ["Si", "8g", 0.1187, 0.7962, 0.25], ["O", "4c", 0, 0.881, 0.25], ["O", "8g", 0.1929, 0.9663, 0.25], ["O", "16h", 0.1317, 0.3104, 0.5445]], "relaxed_in": "r²SCAN", "starting_structure": "a calculated one from the Materials Project"}, "ground_state": {"method": "r²SCAN", "program": "dft", "energy_above_hull_meV_per_atom": 0, "magnetic_order": "none"}, "notes_on_the_results": {"notes": ["It is zero, since the crystal has an inversion centre.", "The remaining notes are on the crystal's structure and ground state.", "The crystal's relaxation began in space group Cmc2_1 with 24 atoms in the primitive cell, and ended within 0.03 Å of the higher symmetry of space group Cmcm."]}}